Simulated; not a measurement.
{"formula": "Mg2(PO4)Cl", "space_group": "Pna2_1", "property": "Raman spectrum", "method": {"name": "harmonic modes at Γ, from force constants, Born charges and Raman tensors by perturbation theory in r²SCAN, with Placzek's formula for a powder's areas at 532 nm and 300 K, off resonance", "program": "The DFT code, with our own scripts for the modes, their symmetries and their areas", "known_error": "In our tests on 40 insulators, half of 110 measured Raman lines were met within 1.4%, and nine in ten within 7%; the line of largest area was the one that is measured strongest in 8 of 10 crystals (whose spectra we took from memory), and no efficiency was set against a measured one."}, "notes": ["Strongest means of largest area. Widths aren't calculated, and a narrow line may stand taller.", "Only a few kinds of bond are examined in naming a mode's motion, so it may also stretch others.", "Stability away from Γ wasn't calculated.", "The remaining notes are on the crystal's structure and ground state.", "The gap in r²SCAN is typically 20 to 30% too narrow, by our tests."], "structure": {"cell": {"a": 10.961, "b": 7.913, "c": 4.812}, "sites": [["Mg", "4a", 0.1213, 0.0978, 0], ["Mg", "4a", 0.1276, 0.6644, 0.007], ["P", "4a", 0.167, 0.88, 0.4516], ["O", "4a", 0.0425, 0.8781, 0.2945], ["O", "4a", 0.1521, 0.8808, 0.7679], ["O", "4a", 0.2305, 0.0405, 0.3457], ["O", "4a", 0.2335, 0.7215, 0.3465], ["Cl", "4a", 0.0623, 0.3775, 0.2544]], "relaxed_in": "r²SCAN", "starting_structure": "a calculated one from the Materials Project"}, "values": {"lines_allowed_by_symmetry": 93, "strongest_line_cm-1": 960, "strongest_line_percent_of_area": 51, "strongest_line_efficiency_1e-9_per_cm_per_sr": 34, "total_efficiency_1e-9_per_cm_per_sr": 68, "lines": [{"frequency_cm-1": 84, "symmetry": "A2", "area_percent_of_strongest": 2, "kinetic_energy_and_motion": "Cl 61%, O 23%"}, {"frequency_cm-1": 87, "symmetry": "A1", "area_percent_of_strongest": 2, "kinetic_energy_and_motion": "O 36%, Mg 34%, P 19%"}, {"frequency_cm-1": 95, "symmetry": "B1", "area_percent_of_strongest": "<1", "kinetic_energy_and_motion": "O 51%, Mg 25%, Cl 16%"}, {"frequency_cm-1": 102, "symmetry": "B2", "area_percent_of_strongest": "<1", "kinetic_energy_and_motion": "O 42%, Mg 34%, P 23%; shifts PO₄ groups"}, {"frequency_cm-1": 104, "symmetry": "A2", "area_percent_of_strongest": "<1", "kinetic_energy_and_motion": "O 45%, Cl 26%, Mg 24%"}, {"frequency_cm-1": 112, "symmetry": "A1", "area_percent_of_strongest": 12, "kinetic_energy_and_motion": "Cl 67%, O 18%"}, {"frequency_cm-1": 116, "symmetry": "B2", "area_percent_of_strongest": 2, "kinetic_energy_and_motion": "Cl 61%, O 25%"}, {"frequency_cm-1": 118, "symmetry": "A1", "area_percent_of_strongest": 1, "kinetic_energy_and_motion": "O 38%, Cl 38%"}, {"frequency_cm-1": 129, "symmetry": "B1", "area_percent_of_strongest": "<1", "kinetic_energy_and_motion": "Cl 82%"}, {"frequency_cm-1": 141, "symmetry": "B2", "area_percent_of_strongest": "<1", "kinetic_energy_and_motion": "O 39%, Cl 34%, P 15%"}, {"frequency_cm-1": 145, "symmetry": "A2", "area_percent_of_strongest": "<1", "kinetic_energy_and_motion": "O 37%, Mg 29%, Cl 19%"}, {"frequency_cm-1": 160, "symmetry": "B2", "area_percent_of_strongest": 1, "kinetic_energy_and_motion": "O 43%, Cl 39%, Mg 17%"}, {"frequency_cm-1": 161, "symmetry": "A1", "area_percent_of_strongest": 2, "kinetic_energy_and_motion": "O 46%, Mg 29%"}, {"frequency_cm-1": 162, "symmetry": "A2", "area_percent_of_strongest": "<1", "kinetic_energy_and_motion": "Mg 38%, O 30%, Cl 22%"}, {"frequency_cm-1": 163, "symmetry": "B1", "area_percent_of_strongest": 1, "kinetic_energy_and_motion": "Cl 54%, O 23%, Mg 22%"}, {"frequency_cm-1": 168, "symmetry": "B1", "area_percent_of_strongest": "<1", "kinetic_energy_and_motion": "Cl 35%, O 32%, Mg 22%"}, {"frequency_cm-1": 173, "symmetry": "A2", "area_percent_of_strongest": "<1", "kinetic_energy_and_motion": "O 49%, Cl 27%"}, {"frequency_cm-1": 181, "symmetry": "B1", "area_percent_of_strongest": "<1", "kinetic_energy_and_motion": "O 66%, Mg 22%"}, {"frequency_cm-1": 186, "symmetry": "A1", "area_percent_of_strongest": 5, "kinetic_energy_and_motion": "Cl 48%, Mg 29%, O 20%"}, {"frequency_cm-1": 190, "symmetry": "A2", "area_percent_of_strongest": "<1", "kinetic_energy_and_motion": "O 38%, Cl 30%, Mg 27%"}, {"frequency_cm-1": 190, "symmetry": "B2", "area_percent_of_strongest": "<1", "kinetic_energy_and_motion": "Cl 56%, O 17%"}, {"frequency_cm-1": 197, "symmetry": "B1", "area_percent_of_strongest": "<1", "kinetic_energy_and_motion": "Mg 34%, O 33%, Cl 18%"}, {"frequency_cm-1": 205, "symmetry": "B2", "area_percent_of_strongest": "<1", "kinetic_energy_and_motion": "O 37%, Mg 32%, Cl 29%"}, {"frequency_cm-1": 210, "symmetry": "A2", "area_percent_of_strongest": "<1", "kinetic_energy_and_motion": "O 36%, Cl 34%"}, {"frequency_cm-1": 216, "symmetry": "A1", "area_percent_of_strongest": "<1", "kinetic_energy_and_motion": "Cl 55%, O 31%"}, {"frequency_cm-1": 223, "symmetry": "A2", "area_percent_of_strongest": "<1", "kinetic_energy_and_motion": "Cl 50%, Mg 38%"}, {"frequency_cm-1": 224, "symmetry": "A1", "area_percent_of_strongest": "<1", "kinetic_energy_and_motion": "Mg 60%, O 33%"}, {"frequency_cm-1": 234, "symmetry": "B2", "area_percent_of_strongest": "<1", "kinetic_energy_and_motion": "Mg 63%, Cl 28%"}, {"frequency_cm-1": 235, "symmetry": "B1", "area_percent_of_strongest": "<1", "kinetic_energy_and_motion": "Mg 60%, Cl 17%"}, {"frequency_cm-1": 256, "symmetry": "B2", "area_percent_of_strongest": 1, "kinetic_energy_and_motion": "O 71%, Mg 19%; turns PO₄ groups"}, {"frequency_cm-1": 256, "symmetry": "A1", "area_percent_of_strongest": 3, "kinetic_energy_and_motion": "O 54%, Cl 26%"}, {"frequency_cm-1": 262, "symmetry": "A2", "area_percent_of_strongest": "<1", "kinetic_energy_and_motion": "Mg 34%, O 31%, Cl 22%"}, {"frequency_cm-1": 265, "symmetry": "B1", "area_percent_of_strongest": "<1", "kinetic_energy_and_motion": "Cl 32%, Mg 28%, O 26%"}, {"frequency_cm-1": 275, "symmetry": "A1", "area_percent_of_strongest": "<1", "kinetic_energy_and_motion": "O 49%, Mg 46%"}, {"frequency_cm-1": 277, "symmetry": "B1", "area_percent_of_strongest": "<1", "kinetic_energy_and_motion": "O 69%, Mg 26%; turns PO₄ groups"}, {"frequency_cm-1": 282, "symmetry": "B2", "area_percent_of_strongest": "<1", "kinetic_energy_and_motion": "Mg 50%, O 42%; stretches Mg–O"}, {"frequency_cm-1": 285, "symmetry": "A2", "area_percent_of_strongest": "<1", "kinetic_energy_and_motion": "O 48%, Mg 43%"}, {"frequency_cm-1": 294, "symmetry": "B1", "area_percent_of_strongest": "<1", "kinetic_energy_and_motion": "Mg 64%, O 24%"}, {"frequency_cm-1": 296, "symmetry": "A1", "area_percent_of_strongest": "<1", "kinetic_energy_and_motion": "Mg 74%, O 17%"}, {"frequency_cm-1": 298, "symmetry": "B2", "area_percent_of_strongest": "<1", "kinetic_energy_and_motion": "Mg 81%"}, {"frequency_cm-1": 312, "symmetry": "A2", "area_percent_of_strongest": "<1", "kinetic_energy_and_motion": "Mg 56%, O 35%"}, {"frequency_cm-1": 314, "symmetry": "A1", "area_percent_of_strongest": "<1", "kinetic_energy_and_motion": "Mg 67%, O 24%"}, {"frequency_cm-1": 319, "symmetry": "B2", "area_percent_of_strongest": "<1", "kinetic_energy_and_motion": "Mg 64%, O 34%"}, {"frequency_cm-1": 319, "symmetry": "B1", "area_percent_of_strongest": "<1", "kinetic_energy_and_motion": "Mg 76%"}, {"frequency_cm-1": 321, "symmetry": "A2", "area_percent_of_strongest": "<1", "kinetic_energy_and_motion": "Mg 75%, O 23%; stretches Mg–O"}, {"frequency_cm-1": 346, "symmetry": "A1", "area_percent_of_strongest": "<1", "kinetic_energy_and_motion": "Mg 66%, O 26%; stretches Mg–O"}, {"frequency_cm-1": 354, "symmetry": "A2", "area_percent_of_strongest": 1, "kinetic_energy_and_motion": "O 54%, Mg 38%; stretches Mg–O"}, {"frequency_cm-1": 357, "symmetry": "B1", "area_percent_of_strongest": "<1", "kinetic_energy_and_motion": "O 54%, Mg 42%; stretches Mg–O"}, {"frequency_cm-1": 364, "symmetry": "B2", "area_percent_of_strongest": "<1", "kinetic_energy_and_motion": "Mg 53%, O 34%"}, {"frequency_cm-1": 369, "symmetry": "A1", "area_percent_of_strongest": "<1", "kinetic_energy_and_motion": "O 51%, Mg 44%; stretches Mg–O"}, {"frequency_cm-1": 372, "symmetry": "A2", "area_percent_of_strongest": "<1", "kinetic_energy_and_motion": "Mg 62%, O 25%; stretches Mg–O"}, {"frequency_cm-1": 372, "symmetry": "B2", "area_percent_of_strongest": "<1", "kinetic_energy_and_motion": "Mg 50%, O 45%; stretches Mg–O"}, {"frequency_cm-1": 383, "symmetry": "B1", "area_percent_of_strongest": "<1", "kinetic_energy_and_motion": "Mg 83%; stretches Mg–O"}, {"frequency_cm-1": 395, "symmetry": "A2", "area_percent_of_strongest": "<1", "kinetic_energy_and_motion": "Mg 64%, O 26%; stretches Mg–O"}, {"frequency_cm-1": 397, "symmetry": "B2", "area_percent_of_strongest": "<1", "kinetic_energy_and_motion": "O 66%, Mg 26%; stretches Mg–O"}, {"frequency_cm-1": 398, "symmetry": "A1", "area_percent_of_strongest": 2, "kinetic_energy_and_motion": "O 66%, Mg 28%; stretches Mg–O"}, {"frequency_cm-1": 407, "symmetry": "B1", "area_percent_of_strongest": 2, "kinetic_energy_and_motion": "O 69%, Mg 23%"}, {"frequency_cm-1": 416, "symmetry": "A2", "area_percent_of_strongest": "<1", "kinetic_energy_and_motion": "O 93%; bends PO₄ groups"}, {"frequency_cm-1": 418, "symmetry": "A1", "area_percent_of_strongest": "<1", "kinetic_energy_and_motion": "O 69%, Mg 30%; stretches Mg–O"}, {"frequency_cm-1": 425, "symmetry": "B1", "area_percent_of_strongest": 1, "kinetic_energy_and_motion": "O 72%, Mg 23%; stretches Mg–O"}, {"frequency_cm-1": 434, "symmetry": "B2", "area_percent_of_strongest": "<1", "kinetic_energy_and_motion": "O 60%, Mg 31%; stretches Mg–O"}, {"frequency_cm-1": 515, "symmetry": "A2", "area_percent_of_strongest": "<1", "kinetic_energy_and_motion": "O 95%; bends PO₄ groups"}, {"frequency_cm-1": 516, "symmetry": "B1", "area_percent_of_strongest": "<1", "kinetic_energy_and_motion": "O 95%; bends PO₄ groups"}, {"frequency_cm-1": 542, "symmetry": "B2", "area_percent_of_strongest": 3, "kinetic_energy_and_motion": "O 93%; bends PO₄ groups"}, {"frequency_cm-1": 544, "symmetry": "A1", "area_percent_of_strongest": "<1", "kinetic_energy_and_motion": "O 93%; bends PO₄ groups"}, {"frequency_cm-1": 553, "symmetry": "A1", "area_percent_of_strongest": 5, "kinetic_energy_and_motion": "O 71%, P 22%; bends PO₄ groups"}, {"frequency_cm-1": 553, "symmetry": "B1", "area_percent_of_strongest": "<1", "kinetic_energy_and_motion": "O 73%, P 23%; bends PO₄ groups"}, {"frequency_cm-1": 563, "symmetry": "B2", "area_percent_of_strongest": "<1", "kinetic_energy_and_motion": "O 76%, P 16%; bends PO₄ groups"}, {"frequency_cm-1": 571, "symmetry": "A2", "area_percent_of_strongest": "<1", "kinetic_energy_and_motion": "O 75%, P 19%; bends PO₄ groups"}, {"frequency_cm-1": 609, "symmetry": "B1", "area_percent_of_strongest": "<1", "kinetic_energy_and_motion": "O 76%, P 19%; bends PO₄ groups"}, {"frequency_cm-1": 612, "symmetry": "B2", "area_percent_of_strongest": "<1", "kinetic_energy_and_motion": "O 71%, P 24%; bends PO₄ groups"}, {"frequency_cm-1": 613, "symmetry": "A2", "area_percent_of_strongest": 2, "kinetic_energy_and_motion": "O 78%, P 18%; bends PO₄ groups"}, {"frequency_cm-1": 617, "symmetry": "A1", "area_percent_of_strongest": "<1", "kinetic_energy_and_motion": "O 72%, P 23%; bends PO₄ groups"}, {"frequency_cm-1": 636, "symmetry": "A1", "area_percent_of_strongest": 5, "kinetic_energy_and_motion": "O 76%, P 23%; bends PO₄ groups"}, {"frequency_cm-1": 643, "symmetry": "B2", "area_percent_of_strongest": "<1", "kinetic_energy_and_motion": "O 74%, P 23%; bends PO₄ groups"}, {"frequency_cm-1": 663, "symmetry": "B1", "area_percent_of_strongest": 2, "kinetic_energy_and_motion": "O 77%, P 19%; bends PO₄ groups"}, {"frequency_cm-1": 674, "symmetry": "A2", "area_percent_of_strongest": "<1", "kinetic_energy_and_motion": "O 78%; bends PO₄ groups"}, {"frequency_cm-1": 955, "symmetry": "B1", "area_percent_of_strongest": 2, "kinetic_energy_and_motion": "O 89%; stretches P–O"}, {"frequency_cm-1": 960, "symmetry": "A1", "area_percent_of_strongest": 100, "kinetic_energy_and_motion": "O 95%; stretches P–O"}, {"frequency_cm-1": 960, "symmetry": "A2", "area_percent_of_strongest": "<1", "kinetic_energy_and_motion": "O 96%; stretches P–O symmetrically"}, {"frequency_cm-1": 965, "symmetry": "B2", "area_percent_of_strongest": "<1", "kinetic_energy_and_motion": "O 97%; stretches P–O symmetrically"}, {"frequency_cm-1": 998, "symmetry": "B1", "area_percent_of_strongest": 3, "kinetic_energy_and_motion": "O 70%, P 30%; stretches P–O antisymmetrically"}, {"frequency_cm-1": 1021, "symmetry": "A1", "area_percent_of_strongest": 7, "kinetic_energy_and_motion": "O 61%, P 39%; stretches P–O antisymmetrically"}, {"frequency_cm-1": 1032, "symmetry": "A2", "area_percent_of_strongest": "<1", "kinetic_energy_and_motion": "O 58%, P 41%; stretches P–O antisymmetrically"}, {"frequency_cm-1": 1041, "symmetry": "B2", "area_percent_of_strongest": "<1", "kinetic_energy_and_motion": "O 61%, P 39%; stretches P–O antisymmetrically"}, {"frequency_cm-1": 1052, "symmetry": "B2", "area_percent_of_strongest": 3, "kinetic_energy_and_motion": "O 59%, P 41%; stretches P–O antisymmetrically"}, {"frequency_cm-1": 1053, "symmetry": "A1", "area_percent_of_strongest": "<1", "kinetic_energy_and_motion": "O 59%, P 41%; stretches P–O antisymmetrically"}, {"frequency_cm-1": 1077, "symmetry": "A1", "area_percent_of_strongest": 3, "kinetic_energy_and_motion": "O 59%, P 41%; stretches P–O antisymmetrically"}, {"frequency_cm-1": 1077, "symmetry": "B2", "area_percent_of_strongest": "<1", "kinetic_energy_and_motion": "O 58%, P 41%; stretches P–O antisymmetrically"}, {"frequency_cm-1": 1090, "symmetry": "B1", "area_percent_of_strongest": 1, "kinetic_energy_and_motion": "O 57%, P 42%; stretches P–O antisymmetrically"}, {"frequency_cm-1": 1102, "symmetry": "A2", "area_percent_of_strongest": "<1", "kinetic_energy_and_motion": "O 60%, P 40%; stretches P–O antisymmetrically"}, {"frequency_cm-1": 1121, "symmetry": "A2", "area_percent_of_strongest": 5, "kinetic_energy_and_motion": "O 58%, P 42%; stretches P–O antisymmetrically"}, {"frequency_cm-1": 1121, "symmetry": "B1", "area_percent_of_strongest": "<1", "kinetic_energy_and_motion": "O 58%, P 42%; stretches P–O antisymmetrically"}], "optical_modes_by_where_symmetry_allows_them": {"Raman": "24A2", "Raman and infrared": "23A1 + 23B1 + 23B2"}, "mean_electronic_permittivity": 2.64}, "ground_state": {"method": "r²SCAN", "program": "dft", "energy_above_hull_meV_per_atom": 3, "magnetic_order": "none"}, "notes_on_the_results": {"notes": ["In the vibration at 960 cm⁻¹, with the largest move of an atom taken as 0.1 Å, the first-order changes of length include +0.05 to +0.12 Å for P–O (1.53 to 1.56 Å long, and changing most at 1.56) and −0.06 to +0.02 Å for Mg–O (2.00 to 2.38 Å long, and changing most at 2.06).", "For the three strongest lines, the sites with at least 15% of the kinetic energy are: O1 (46%), O2 (19%) and O4 (16%) in the A1 line at 960 cm⁻¹; Cl (67%) in the A1 line at 112 cm⁻¹; P (39%), O1 (21%) and O2 (20%) in the A1 line at 1021 cm⁻¹. An element's sites are numbered in the structure's order.", "Polar modes are given at their transverse frequencies, with only the Raman area that is scattered within about 15 cm⁻¹ of those. Their longitudinal and oblique waves scatter at other frequencies, up to 1136 cm⁻¹, and are left out of the lines, the total and the shares."]}, "run_times": {"this_property": ["r²SCAN DFPT Γ-point phonons, permittivity and Born charges with their ground state (32 atoms, 45 k-points, further k-points of its own for the field's response): 2.7 min on 16 vCPUs (Intel Xeon).", "r²SCAN DFPT Raman tensors and χ⁽²⁾ with their ground state (32 atoms, 16 k-points, 30-point k-mesh for the density and further k-points of its own for the field's response): 2.1 min on 16 vCPUs (Intel Xeon).", "Together these used 77 vCPU-minutes."]}}